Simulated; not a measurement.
{"formula": "BaCaO2", "space_group": "Pnma", "property": "electronic permittivity and Born charges", "method": {"name": "HSE06 perturbation theory, with the ions held, on the structure from r²SCAN", "program": "dft", "known_error": "In our tests of HSE06 on 19 crystals without moments, the electronic permittivity was typically 2% from the measured one, and at worst 35% too low."}, "notes": ["Those differ slightly, which adds to the error of any difference between the runs, and can by itself fail a check.", "The indices and the reflectance, at normal incidence, hold well below the gap and above the vibrations, and the polarisability is by Clausius and Mossotti's relation. A single permittivity is a mean over directions, and the single index and the reflectance follow from the mean electronic permittivity. The principal indices are listed lowest first, and the birefringence is their spread.", "Tensors have x along a and y in the plane of a and b, and a Born tensor is that of the atom at its site's listed position, with a row for each direction of the field. An element's sites are numbered in the structure's order.", "The structure's stability wasn't tested in HSE06.", "The remaining notes are on the crystal's structure and ground state.", "The gap in r²SCAN is typically 20 to 30% too narrow, by our tests."], "caution": "Some of these results are doubtful; see the notes after them.", "structure": {"cell": {"a": 6.256, "b": 3.713, "c": 12.127}, "sites": [["Ba", "4c", 0.0896, 0.25, 0.1421], ["Ca", "4c", 0.413, 0.25, 0.8926], ["O", "4c", 0.1561, 0.25, 0.752], ["O", "4c", 0.2158, 0.25, 0.4817]], "relaxed_in": "r²SCAN", "starting_structure": "a calculated one from the Materials Project"}, "values": {"electronic_permittivity": 3.58, "refractive_index": 1.89, "principal_refractive_indices": [1.873, 1.897, 1.906], "birefringence": 0.033, "reflectance_below_the_gap": 0.095, "electronic_polarisability_Å3_per_formula_unit": 7.77, "electronic_permittivity_tensor": [[3.6, 0, 0], [0, 3.63, 0], [0, 0, 3.51]], "born_charges_e": [{"site": "Ba", "mean": 2.61, "tensor": [[2.64, 0, 0.05], [0, 2.8, 0], [0, 0, 2.38]]}, {"site": "Ca", "mean": 2.2, "tensor": [[2.27, 0, 0.09], [0, 2.01, 0], [0.11, 0, 2.34]]}, {"site": "O1", "mean": -2.45, "tensor": [[-2.55, 0, 0.18], [0, -2.45, 0], [0.04, 0, -2.35]]}, {"site": "O2", "mean": -2.36, "tensor": [[-2.36, 0, 0.07], [0, -2.36, 0], [0.09, 0, -2.36]]}]}, "ground_state": {"method": "r²SCAN", "program": "dft", "energy_above_hull_meV_per_atom": 59, "magnetic_order": "none"}, "notes_on_the_results": {"notes": ["The field's k-mesh was a little too coarse. So HSE06's response is corrected by two thirds of the change that r²SCAN shows from that mesh to a converged one, since HSE06's electronic permittivity changed by about that share in our tests. Uncorrected, the mean electronic permittivity is 3.52."]}, "run_times": {"this_property": ["HSE06 single point (16 atoms, 8 k-points): 12 s on 16 vCPUs (AMD EPYC).", "HSE06 DFPT permittivity and Born charges with their ground state (16 atoms, 8 k-points): 4.2 min on 16 vCPUs (AMD EPYC).", "r²SCAN DFPT permittivity and Born charges with their ground state (16 atoms, 8 k-points): 68 s on 4 vCPUs (AMD EPYC).", "r²SCAN DFPT permittivity and Born charges with their ground state (16 atoms, 30 k-points, further k-points of its own for the field's response): 13 s on 16 vCPUs (AMD EPYC).", "Together these used 78 vCPU-minutes."]}}